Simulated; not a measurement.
{"material": "amorphous Si₆₉H₂₀N₁₁ at 2.355 g/cm³", "nominal_atomic_percent": {"H": 20.0, "N": 11.0, "Si": 69.0}, "how_its_cells_were_made": "Learned potentials (NEPs) cooled 6 melts of about 116 atoms (starting temperature 2700 to 3100 K) at 5.8 to 27 K/ps, at the stated density. Of several coolings of each, the amorphous one of lowest energy was annealed by the learned potential PET-MAD. The amorphous ones were 6 from NEP89. VASP, in r²SCAN+rVV10 without spin, then relaxed each glass's atoms at 0 K. Springs hindered gas molecules from forming while it was hot. The density is an input. So fast a quench leaves far more dangling bonds than a real film has, and the composition may really crystallise or unmix.", "cell": "Number 4 of 6. One cell's values scatter about the glass's.", "atoms_in_the_cell": {"H": 23, "N": 13, "Si": 80}, "structure": {"method": "A learned potential's quench, last relaxed in r²SCAN+rVV10 by our DFT code.", "cubic_cell_side_angstrom": 12.002, "positions_angstrom": {"H": [[5.57, 9.46, 1.26], [4.17, 0.38, 7.08], [2.0, 4.33, 6.37], [8.71, 4.28, 9.35], [2.49, 7.18, 1.76], [4.62, 8.25, 4.7], [6.46, 5.63, 1.97], [3.23, 1.49, 9.37], [6.77, 10.17, 2.86], [7.15, 7.57, 2.13], [4.33, 10.46, 4.81], [3.41, 1.94, 2.17], [2.47, 1.11, 7.24], [2.87, 11.67, 5.55], [0.02, 7.36, 1.24], [4.15, 8.31, 2.63], [9.2, 0.55, 2.11], [0.49, 3.98, 4.0], [3.69, 1.66, 4.39], [2.43, 3.5, 4.23], [3.51, 10.08, 6.66], [2.29, 4.97, 2.42], [11.78, 5.08, 1.97]], "N": [[0.56, 11.86, 1.09], [12.0, 1.57, 8.53], [11.32, 2.66, 5.99], [4.27, 10.58, 3.81], [2.07, 1.79, 6.58], [2.85, 1.19, 1.79], [3.61, 0.09, 11.4], [11.49, 4.41, 8.05], [6.38, 0.07, 4.46], [2.85, 10.37, 1.53], [5.31, 11.94, 1.64], [1.18, 0.81, 3.92], [0.24, 2.47, 1.84]], "Si": [[3.44, 6.88, 0.65], [8.44, 6.67, 7.06], [10.72, 4.18, 6.52], [11.93, 0.07, 4.94], [1.34, 8.53, 3.88], [3.28, 9.46, 2.95], [10.66, 8.88, 10.61], [5.08, 0.04, 8.21], [7.57, 6.92, 9.2], [5.28, 8.26, 0.44], [9.61, 3.1, 3.27], [0.36, 4.25, 11.11], [7.59, 10.74, 11.27], [1.18, 1.09, 2.19], [11.57, 3.14, 9.26], [9.71, 6.7, 10.32], [8.56, 7.19, 1.8], [5.54, 4.51, 2.34], [6.91, 8.5, 10.84], [6.28, 1.87, 8.92], [10.65, 7.26, 7.08], [4.85, 5.14, 4.43], [10.52, 9.47, 6.51], [6.71, 10.56, 7.52], [4.78, 6.99, 7.4], [2.6, 7.61, 10.64], [11.36, 0.23, 11.84], [3.25, 4.37, 9.17], [0.26, 1.51, 6.82], [9.73, 10.45, 0.17], [9.2, 3.24, 0.26], [6.36, 3.81, 7.7], [3.62, 1.74, 10.8], [5.54, 7.2, 5.21], [1.42, 6.52, 5.04], [8.97, 9.67, 4.63], [2.44, 7.25, 7.08], [1.22, 10.25, 0.93], [1.81, 6.2, 9.02], [2.54, 3.63, 11.3], [4.49, 8.98, 10.29], [11.96, 8.61, 2.06], [11.7, 3.83, 2.77], [5.73, 11.19, 3.15], [8.38, 1.36, 6.27], [8.3, 11.17, 9.1], [4.2, 4.74, 0.5], [11.5, 5.96, 8.88], [9.14, 6.3, 3.85], [7.79, 7.73, 5.11], [8.25, 1.58, 1.56], [7.59, 11.31, 5.5], [11.4, 2.56, 0.3], [1.71, 10.65, 9.12], [5.47, 5.39, 9.07], [2.61, 4.93, 3.87], [11.12, 6.05, 5.18], [8.06, 4.38, 4.38], [2.17, 9.58, 7.1], [10.39, 10.34, 8.73], [6.96, 2.85, 3.0], [11.92, 0.05, 9.44], [0.99, 9.26, 10.83], [10.24, 1.69, 4.96], [3.67, 11.86, 1.1], [6.52, 0.48, 0.46], [0.53, 9.94, 5.51], [6.0, 8.62, 8.45], [9.34, 3.02, 9.91], [9.73, 9.26, 2.23], [2.54, 0.95, 4.95], [6.44, 1.75, 4.95], [5.87, 2.35, 11.12], [8.37, 4.34, 6.66], [8.46, 1.36, 8.58], [3.8, 11.13, 9.96], [4.99, 3.37, 5.94], [8.45, 5.52, 0.03], [2.92, 3.37, 7.03], [6.17, 4.72, 11.24]]}}, "density": {"method": "It's an input.", "g_per_cm3": 2.36}, "pressure": {"method": "The static pressure at that density, in r²SCAN+rVV10 by our DFT code.", "known_error": "It was within 1.5 GPa of VASP's in 19 films. It depends on the quench, and isn't a prediction of a deposited film's stress.", "gpa": 4.1}, "thermal_conductivity": {"method": "Calculated by the harmonic theory of Allen and Feldman, in r²SCAN+rVV10 without spin, by our plane-wave PAW DFT code. That relaxed the cell's atoms again at its volume, to 0.003 eV/Å, and found its force constants by perturbation theory, at 500 eV and the k-point (¼, ¼, ¼). They were interpolated to 4×4×4 wavevectors. The long-ranged forces of the Born charges are left out in this cell, where the filled and empty levels at that k-point, which may be a defect's, lie within 0.5 eV, and the levels there are smeared by 0.05 eV. A mode's diffusivity sums its couplings to the others by the heat flux, and we gave that sum's delta function a Gaussian's standard deviation of 1.2 meV, which is four spacings of the lower half of the modes. The modes have Bose–Einstein statistics, and the structure is frozen at every temperature. Anharmonicity, the long free paths of sound waves, any electrons' heat and a film's interfaces are left out.", "known_error": "It failed its check, and can read far too low. For 17 films of silicon nitride, silicon and carbon at room temperature, it gave a median 0.7 of the measured value, and 0.4 to 1.0 for eight in ten. It told them apart no better than one constant does. Hydrogenated silicon came out at a third of the measured value, and a bulk diamond-like carbon at under a tenth. Three carbon films read 0.8 to 1.5 at room temperature, and 0.4 to 0.9 at 100 K.", "at_300_k_w_per_m_k": 0.631, "along_x_y_and_z_at_300_k_w_per_m_k": [0.614, 0.596, 0.682], "by_temperature_w_per_m_k": {"100 K": 0.371, "150 K": 0.489, "200 K": 0.559, "250 K": 0.603, "300 K": 0.631, "400 K": 0.662, "500 K": 0.679, "600 K": 0.688}}, "run_times": ["r²SCAN+rVV10 relaxation, perturbation theory and Allen–Feldman sums in our DFT code (116 atoms): 1,406 s on 16 vCPUs (AMD EPYC)."]}